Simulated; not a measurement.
{"material": "ZrO2 with La on 6.25% of the cation sites and H on 3.12% of the anion sites, stress-free", "series": ["ZrO2 with 2 La on cation sites and 2 X on anion sites, in a cell of 32 formula units, stress-free: the element X changes", "Fluorite oxides with 2 La on cation sites and 2 H on anion sites, in a cell of 32 formula units, stress-free: the host changes", "ZrO2 with 2 X on cation sites and 2 H on anion sites, in a cell of 32 formula units, stress-free: the element X changes", "ZrO2 with n La on cation sites and n H on anion sites, in a cell of 32 formula units, stress-free: the number n changes"], "method": "Plane-wave PAW DFT in our DFT code, with static nuclei, in a neutral periodic cell of 32 formula units, Zr30La2O62H2. Structures were searched with the learned potential PET-MAD, which also proposed the steps, and relaxed on r²SCAN+rVV10's forces at the k-point (¼, ¼, ¼). Values in r²SCAN, PBEsol and LDA are each relaxed again in that functional, on its own lattice, and HSE06's are single points on the r²SCAN+rVV10 structures. Energies, gaps and charges are taken on four k-points that include Γ, after a search for lower electronic states, which also tries spin in the main method, and in the others if the gap is narrow. A gap is between the last filled and the first empty level there, a defect's included. The smooth cutoff is centred at 570 eV, or 510 eV in HSE06. The cell's edges are free and its angles held, but for the monoclinic phase's own. The polar phase's long axis is a, its polar and spacer layers alternate along b, and its polar axis is c. Space groups are those of the pure oxides. Each phase was tested for a plateau by relaxing its atoms further, towards 0.001 eV/Å, and then its cell if they moved, and any fall of over 0.5 meV per formula unit was kept. The cations are in one fixed quasi-random arrangement. Coordinations are Hoppe's effective ones, with their weighted bond lengths. PET-MAD tried each compensating vacancy or guest anion on each site in turn, separately in each stress-free phase. The search for the tetragonal phase leans against forms in which Hf and Zr lose their eighth bond, and of two searches for a sevenfold phase, one that keeps it whole is preferred to one that half collapses. Two cells' levels are lined up by the mean electrostatic potential at their O atoms. There is no vibrational, surface or interface energy.", "known_errors": ["The checks against measurements give mean differences, for r²SCAN+rVV10 unless another method is named. Our marks were set beforehand. A value's is in brackets, and changes between compositions or stresses have to be within 50% of their size, with 80% going the right way.", "The polar phase's lattice constants, against measured ones of HfO2 with Ce, Y or Zr and of ZrO2: 0.6% off on 16 values (mark 1%). This met our marks.", "The HSE06 gap, against a film of Hf0.5Zr0.5O2: 6% too high on 1 value (mark 10%). This met our marks.", "The tetragonal phase's energy over the monoclinic's at 0 K, against the heats of that change in hot HfO2 and ZrO2: 28% too high on 2 values (mark 30%); the change is 98% off. This missed our marks.", "Whether the dopants with which one lab found a high remanent polarisation (Y, La, Sr, Ba, Nd, Sm and Er) favour polar over monoclinic HfO2, at 6.25%, more than those with a low one (Al, Ga, In, Mg, Co and Ni): 42 of 42 pairs go the right way. This met our marks. The order within either group wasn't tested.", "Which way HfO2's phases move with more Y, Sr, Ba, Mg or Ce, against experiment: 5 of 6 go the right way. This met our marks. The wrong one is Mg's.", "Other dopants weren't checked, nor the effects of vacancies or strain.", "VASP's r²SCAN+rVV10 differs by 6% on 23 energies (of 36 meV per formula unit on average).", "In undoped crystals, on 33 energies (of 47 meV per formula unit on average), the differences from the RPA are 6% for r²SCAN+rVV10, 33% for r²SCAN, 13% for PBEsol, 35% for LDA and 50% for HSE06.", "A doped cell's stress-free phases are searched twice, the second time harder. So a lower form may remain.", "Another quasi-random arrangement of the dopants changed 84 energies between phases by 24% on average, and 28 meV per formula unit at most."], "energy_over_the_polar_phase_meV_per_formula_unit": {"monoclinic (P2₁/c)": {"r²SCAN+rVV10": -8.0, "r²SCAN": -22.8, "PBEsol": -24.8, "LDA": -11.5, "HSE06": -33.5, "methods_agree_on_the_sign": "yes"}, "antipolar orthorhombic (Pbca)": {"r²SCAN+rVV10": -7.4, "r²SCAN": -3.6, "PBEsol": -5.0, "LDA": -7.2, "HSE06": -1.2, "methods_agree_on_the_sign": "too close to tell"}, "tetragonal (P4₂/nmc)": {"r²SCAN+rVV10": 24.3, "r²SCAN": 27.3, "PBEsol": 20.8, "LDA": 6.4, "HSE06": 27.3, "methods_agree_on_the_sign": "yes"}}, "lowest_of_these": {"r²SCAN+rVV10": "monoclinic or antipolar (within 2 meV)", "r²SCAN": "monoclinic", "PBEsol": "monoclinic", "LDA": "monoclinic", "HSE06": "monoclinic"}, "r²SCAN+rVV10_over_the_polar_phase_in_two_other_quasi_random_arrangements_searched_once_meV_per_formula_unit": [{"monoclinic": -14.2, "antipolar": -9.2, "tetragonal": 28.3}, {"monoclinic": -11.4, "antipolar": -6.9, "tetragonal": 19.3}], "changes": {"from": "ZrO2, stress-free", "the monoclinic (P2₁/c) phase's energy over the polar phase's, in meV per formula unit": {"r²SCAN+rVV10": 26.2, "r²SCAN": 27.6, "PBEsol": 27.9, "LDA": 28.0, "HSE06": 29.2, "methods_agree_on_the_sign": "yes"}, "the antipolar orthorhombic (Pbca) phase's energy over the polar phase's, in meV per formula unit": {"r²SCAN+rVV10": 6.4, "r²SCAN": 6.4, "PBEsol": 6.2, "LDA": 6.0, "HSE06": 6.2, "methods_agree_on_the_sign": "yes"}, "the tetragonal (P4₂/nmc) phase's energy over the polar phase's, in meV per formula unit": {"r²SCAN+rVV10": -2.5, "r²SCAN": -3.1, "PBEsol": -5.2, "LDA": -3.7, "HSE06": -4.4, "methods_agree_on_the_sign": "yes"}, "the polar phase's gap, in eV": {"r²SCAN+rVV10": -0.11, "r²SCAN": -0.09, "PBEsol": -0.11, "LDA": -0.15, "HSE06": -0.17, "methods_agree_on_the_sign": "yes"}, "the polar phase's last filled and first empty levels, in eV": {"HSE06": [0.03, -0.14]}}, "phases": {"polar orthorhombic (Pca2₁)": {"search": "PET-MAD relaxed 171 starts, of which 171 kept this phase, and r²SCAN+rVV10 refined 15.", "r²SCAN+rVV10": {"a_b_c_A": [5.295, 5.09, 5.121], "volume_per_cation_site_A3": 34.5, "by_element": {"La": {"coordination": 7.0, "bond_A": 2.375, "bader_charge_e": 2.12}, "Zr": {"coordination": 6.7, "bond_A": 2.145, "bader_charge_e": 2.68}, "O": {"coordination": 3.3, "bond_A": 2.151, "bader_charge_e": -1.34}, "H": {"coordination": 2.9, "bond_A": 2.113, "bader_charge_e": -0.62}}, "mean_anion_shifts_from_fluorite_A": {"tetragonal_along_a": 0.355, "polar_along_c": 0.28, "antipolar_along_c": 0.277}, "rms_shift_from_the_pure_phase_A": 0.12}, "r²SCAN": {"a_b_c_A": [5.311, 5.102, 5.135]}, "PBEsol": {"a_b_c_A": [5.279, 5.08, 5.108]}, "LDA": {"a_b_c_A": [5.234, 5.045, 5.068]}, "gap_eV": {"r²SCAN+rVV10": 4.29, "r²SCAN": 4.31, "PBEsol": 3.76, "LDA": 3.75, "HSE06": 5.35}, "lowest_sites_found": [{"what": "H", "bonded_sites": ["La", "Zr", "Zr"], "nearest_dopant_A": 2.0}, {"what": "H", "bonded_sites": ["La", "Zr", "Zr"], "nearest_dopant_A": 2.0}]}, "monoclinic (P2₁/c)": {"search": "PET-MAD relaxed 171 starts, of which 171 kept this phase, and r²SCAN+rVV10 refined 18.", "r²SCAN+rVV10": {"a_b_c_A": [5.299, 5.156, 5.262], "angles_deg": [90.0, 90.0, 98.5], "volume_per_cation_site_A3": 35.54, "by_element": {"La": {"coordination": 6.6, "bond_A": 2.34, "bader_charge_e": 2.12}, "Zr": {"coordination": 6.7, "bond_A": 2.142, "bader_charge_e": 2.67}, "O": {"coordination": 3.4, "bond_A": 2.15, "bader_charge_e": -1.34}, "H": {"coordination": 2.9, "bond_A": 2.089, "bader_charge_e": -0.62}}}, "r²SCAN": {"a_b_c_A": [5.345, 5.182, 5.256], "angles_deg": [90.0, 90.0, 98.8]}, "PBEsol": {"a_b_c_A": [5.309, 5.157, 5.238], "angles_deg": [90.0, 90.0, 99.0]}, "LDA": {"a_b_c_A": [5.248, 5.113, 5.21], "angles_deg": [90.0, 90.0, 98.8]}, "gap_eV": {"r²SCAN+rVV10": 4.21, "r²SCAN": 4.21, "PBEsol": 3.66, "LDA": 3.67, "HSE06": 5.29}, "last_filled_and_first_empty_levels'_shifts_from_the_polar_phase_eV": {"HSE06": [-0.04, -0.11]}, "lowest_sites_found": [{"what": "H", "bonded_sites": ["La", "Zr", "Zr"], "nearest_dopant_A": 2.1}, {"what": "H", "bonded_sites": ["La", "Zr", "Zr"], "nearest_dopant_A": 2.1}]}, "antipolar orthorhombic (Pbca)": {"search": "PET-MAD relaxed 171 starts, of which 171 kept this phase, and r²SCAN+rVV10 refined 10.", "r²SCAN+rVV10": {"a_b_c_A": [5.282, 5.064, 5.121], "volume_per_cation_site_A3": 34.25, "by_element": {"La": {"coordination": 7.0, "bond_A": 2.37, "bader_charge_e": 2.12}, "Zr": {"coordination": 6.8, "bond_A": 2.149, "bader_charge_e": 2.68}, "O": {"coordination": 3.4, "bond_A": 2.154, "bader_charge_e": -1.34}, "H": {"coordination": 2.9, "bond_A": 2.119, "bader_charge_e": -0.63}}}, "r²SCAN": {"a_b_c_A": [5.292, 5.078, 5.136]}, "PBEsol": {"a_b_c_A": [5.268, 5.054, 5.108]}, "LDA": {"a_b_c_A": [5.23, 5.018, 5.067]}, "gap_eV": {"r²SCAN+rVV10": 4.16, "r²SCAN": 4.16, "PBEsol": 3.63, "LDA": 3.62, "HSE06": 5.23}, "last_filled_and_first_empty_levels'_shifts_from_the_polar_phase_eV": {"HSE06": [-0.03, -0.16]}, "lowest_sites_found": [{"what": "H", "bonded_sites": ["La", "Zr", "Zr"], "nearest_dopant_A": 2.0}, {"what": "H", "bonded_sites": ["La", "Zr", "Zr"], "nearest_dopant_A": 2.0}]}, "tetragonal (P4₂/nmc)": {"search": "PET-MAD relaxed 171 starts, of which 161 kept this phase, and r²SCAN+rVV10 refined 18.", "r²SCAN+rVV10": {"a_b_c_A": [5.225, 5.112, 5.126], "volume_per_cation_site_A3": 34.23, "by_element": {"La": {"coordination": 7.8, "bond_A": 2.406, "bader_charge_e": 2.14}, "Zr": {"coordination": 6.6, "bond_A": 2.15, "bader_charge_e": 2.69}, "O": {"coordination": 3.3, "bond_A": 2.161, "bader_charge_e": -1.35}, "H": {"coordination": 2.8, "bond_A": 2.135, "bader_charge_e": -0.61}}, "rms_shift_from_the_pure_phase_A": 0.15, "share_of_Hf_and_Zr_with_eight_bonds_of_those_that_vacancies_allow": 0.9}, "r²SCAN": {"a_b_c_A": [5.251, 5.124, 5.136]}, "PBEsol": {"a_b_c_A": [5.198, 5.099, 5.113]}, "LDA": {"a_b_c_A": [5.131, 5.059, 5.078]}, "gap_eV": {"r²SCAN+rVV10": 4.25, "r²SCAN": 4.28, "PBEsol": 3.65, "LDA": 3.59, "HSE06": 5.25}, "last_filled_and_first_empty_levels'_shifts_from_the_polar_phase_eV": {"HSE06": [0.24, 0.14]}, "lowest_sites_found": [{"what": "H", "bonded_sites": ["La", "Zr", "Zr", "Zr"], "nearest_dopant_A": 2.1}, {"what": "H", "bonded_sites": ["Zr", "Zr", "Zr", "Zr"], "nearest_dopant_A": 4.3}]}, "non-polar orthorhombic (Pbcn)": {"search": "PET-MAD relaxed 411 starts, of which 53 kept this phase, and r²SCAN+rVV10 refined 8.", "not_found": "In r²SCAN+rVV10 it relaxed to a structure nearer to the tetragonal phase. It ended 0.14 Å rms from the pure tetragonal phase, with 0 atoms over 0.7 Å from its sites, and 6% of the way to the polar phase. That end lies at +38.6 meV per formula unit from the polar phase."}}, "r²SCAN+rVV10_structure_of_the_polar_phase": {"cell_A": [[10.59, 0.0, 0.0], [0.0, 10.181, 0.0], [0.0, 0.0, 10.241]], "fractional_positions": {"La": "0.0059 0.9962 0.0058; 0.2463 0.4990 0.2527", "Zr": "0.0146 0.0104 0.4995; 0.9823 0.2449 0.2527; 0.9830 0.2432 0.7519; 0.0146 0.5103 0.0002; 0.0145 0.5092 0.5028; 0.9866 0.7391 0.2541; 0.9852 0.7347 0.7419; 0.2374 0.0109 0.2562; 0.2329 0.0082 0.7476; 0.2643 0.2336 0.9918; 0.2640 0.2401 0.5050; 0.2335 0.5082 0.7520; 0.2682 0.7417 0.0001; 0.2665 0.7465 0.5034; 0.5174 0.0078 0.9981; 0.5167 0.0114 0.5000; 0.4910 0.2375 0.2480; 0.4851 0.2423 0.7509; 0.5139 0.5089 0.9963; 0.5134 0.5125 0.4976; 0.4870 0.7487 0.2505; 0.4844 0.7429 0.7490; 0.7384 0.0109 0.2474; 0.7346 0.0103 0.7471; 0.7631 0.2470 0.9998; 0.7655 0.2442 0.5002; 0.7335 0.5107 0.2515; 0.7321 0.5087 0.7467; 0.7602 0.7349 0.9987; 0.7640 0.7451 0.5004", "O": "0.1432 0.1492 0.1323; 0.1153 0.1497 0.3784; 0.1316 0.1441 0.6254; 0.1228 0.1529 0.8699; 0.0559 0.4076 0.1758; 0.1748 0.4065 0.4549; 0.0616 0.4155 0.6917; 0.1885 0.4144 0.9427; 0.1256 0.6602 0.1199; 0.1135 0.6487 0.3832; 0.1342 0.6455 0.6269; 0.1128 0.6430 0.8733; 0.0721 0.9128 0.2144; 0.1888 0.9195 0.4462; 0.0621 0.9109 0.6879; 0.1926 0.9026 0.9211; 0.3891 0.1088 0.1226; 0.3684 0.1147 0.3747; 0.3855 0.1091 0.6241; 0.3676 0.1021 0.8723; 0.4189 0.3556 0.4101; 0.3155 0.3392 0.6843; 0.4322 0.3399 0.9297; 0.3957 0.6193 0.1195; 0.3757 0.6236 0.3838; 0.3825 0.6060 0.6279; 0.3649 0.6070 0.8745; 0.3203 0.8472 0.1773; 0.4318 0.8535 0.4244; 0.3200 0.8421 0.6793; 0.4411 0.8402 0.9277; 0.6348 0.1444 0.1246; 0.6168 0.1455 0.3748; 0.6345 0.1463 0.6251; 0.6127 0.1420 0.8753; 0.5561 0.4113 0.1765; 0.6763 0.4089 0.4275; 0.5642 0.4093 0.6759; 0.6804 0.4108 0.9251; 0.6374 0.6434 0.1255; 0.6169 0.6476 0.3755; 0.6326 0.6444 0.6247; 0.6143 0.6435 0.8740; 0.5752 0.9095 0.1754; 0.6841 0.9105 0.4249; 0.5684 0.9096 0.6757; 0.6944 0.9098 0.9275; 0.8757 0.1215 0.1336; 0.8653 0.1072 0.3785; 0.8839 0.1080 0.6248; 0.8564 0.1180 0.8695; 0.8090 0.3473 0.1792; 0.9277 0.3455 0.4278; 0.8157 0.3440 0.6759; 0.9313 0.3437 0.9302; 0.8817 0.6091 0.1237; 0.8634 0.6097 0.3741; 0.8809 0.6060 0.6229; 0.8629 0.6085 0.8722; 0.8320 0.8535 0.1595; 0.9313 0.8411 0.4353; 0.8169 0.8404 0.6821", "H": "0.3282 0.3179 0.1615; 0.9262 0.8154 0.9125"}}, "run_times": ["one phase's search with PET-MAD, and its r²SCAN+rVV10 relaxations in our DFT code, 20 runs (96 atoms): 547 to 5,123 s each on 8 vCPUs (AMD EPYC, AMD EPYC 9755, Intel Xeon, Intel Xeon 6975P-C).", "tighter r²SCAN+rVV10 relaxations of the phases in our DFT code, 12 runs (96 atoms): 44 to 76 s each on 8 vCPUs (AMD EPYC 9755).", "r²SCAN+rVV10 single points in our DFT code, with a search for lower electronic states and Bader charges (96 atoms): 1,432 s on 8 vCPUs (AMD EPYC 9755).", "the phases, bands and saddle relaxed again in r²SCAN, in our DFT code, with steps from PET-MAD (96 atoms): 1,747 s on 8 vCPUs (AMD EPYC 9755).", "tighter r²SCAN relaxations of the phases in our DFT code (96 atoms): 178 s on 8 vCPUs (AMD EPYC 9755).", "r²SCAN single points in our DFT code, with a search for lower electronic states (96 atoms): 612 s on 8 vCPUs (AMD EPYC 9755).", "the phases, bands and saddle relaxed again in PBEsol, in our DFT code, with steps from PET-MAD (96 atoms): 1,072 s on 8 vCPUs (AMD EPYC 9755).", "tighter PBEsol relaxations of the phases in our DFT code (96 atoms): 240 s on 8 vCPUs (AMD EPYC 9755).", "PBEsol single points in our DFT code, with a search for lower electronic states (96 atoms): 144 s on 8 vCPUs (AMD EPYC 9755).", "the phases, bands and saddle relaxed again in LDA, in our DFT code, with steps from PET-MAD (96 atoms): 1,341 s on 8 vCPUs (AMD EPYC 9755).", "tighter LDA relaxations of the phases in our DFT code (96 atoms): 177 s on 8 vCPUs (AMD EPYC 9755).", "LDA single points in our DFT code, with a search for lower electronic states (96 atoms): 163 s on 8 vCPUs (AMD EPYC 9755).", "HSE06 single points in our DFT code, with a search for lower electronic states (96 atoms): 58 s on one H100.", "r²SCAN+rVV10 single points in our DFT code, with a search for lower electronic states, 2 runs (96 atoms): 179 to 206 s each on 8 vCPUs (AMD EPYC 9755)."]}